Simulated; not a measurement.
{"material": "amorphous Hf₈₇Sc₈Si₅ oxide", "family": "amorphous high-κ oxides", "design": {"base": "Hf", "second": "Si", "second_percent": 5, "third": "Sc", "third_percent": 8, "fourth": null, "fourth_percent": 0, "nitrogen": 0}, "nominal_atomic_percent": {"Hf": 29.39, "O": 66.22, "Sc": 2.7, "Si": 1.69}, "method": "One cell of this glass, which learned potentials quenched from the melt and DFT then relaxed. One cell's values scatter about the glass's. Springs kept the hot anions from pairing. So fast a quench leaves more disorder than a real glass has, and the composition may really crystallise or unmix. VASP then calculated the cells in r²SCAN+rVV10 at one k-point, without spin. A cell counts as relaxed if no force is over 0.15 eV/Å. A learned potential proposes how the ions follow a strain or a field, and directions in which it slides are pinned. That can leave one cell's modulus a fifth too high. The moduli are Voigt's averages, an upper bound. Neighbours are counted within 1.32 times the cation's usual distance to its three nearest anions, and their means are over the cations. The mean bond length averages each kind of bond's median. The formation energy is from the elements' crystals and molecules, whose runs had their own cutoff and k-meshes, with no correction. The electrons' responses are plain r²SCAN's. The spectrum is of independent electrons on a finer mesh, with the empty bands raised by HSE06's shift. Tauc's line is fitted where α is 30,000 to 200,000 per cm, and no gap is given where it ends well below the cells' lowest transitions. The index is at 633 nm, from ε∞ in a finite field, with that spectrum's dispersion.", "check_against_measurements": {"summary": "Against measurements on dense films and bulk glasses of oxides and oxynitrides, this method's mean error, and its root-mean-square error in a change, were: density 1% low and 5% (45 cases); Young's modulus 18% low and 21% (29 cases); index 1% high and 3% (34 cases); dielectric constant κ 3% low and 37% (76 cases); Tauc gap 13% low and 23% (31 cases, and 1 with no value). Over amorphous materials of all sorts, they were 1% high and 2% for 50 bond lengths, and 1% high and 13% for 53 coordination numbers. No formation energy or thermal conductivity was compared.", "properties": {"density": {"bar": "met", "least_change_taken_as_resolved": "12%"}, "Young's modulus": {"bar": "missed, with an error in a change of 21% (23% among films), against a bar of 11% and 64% for predicting no change", "least_change_taken_as_resolved": "26%"}, "refractive index": {"bar": "missed, with an error in a change of 4.1% among films, against a bar of 3.5% and 19% for predicting no change", "least_change_taken_as_resolved": "7%"}, "dielectric constant κ": {"bar": "missed, with an error in a change of 37% (45% among films), against a bar of 15% and 90% for predicting no change", "least_change_taken_as_resolved": "57%"}, "Tauc gap": {"bar": "missed, with an error in a change of 23%, against a bar of 9% and 39% for predicting no change", "least_change_taken_as_resolved": "26%"}, "mean bond length": {"bar": "missed, with an error in a change of 2.7% among films, against a bar of 2% and 22% for predicting no change", "least_change_taken_as_resolved": "4%"}, "mean coordination number": {"bar": "missed, with an error in a change of 13% (15% among films), against a bar of 10% and 69% for predicting no change", "least_change_taken_as_resolved": "17%"}}}, "atoms_in_the_cell": {"Hf": 30, "O": 67, "Sc": 2, "Si": 2}, "density_g_per_cm3": 9.062, "youngs_modulus_gpa": 158.34, "mean_coordination": 6.382, "mean_bond_length_angstrom": 2.1, "formation_energy_ev_per_atom": -3.678, "static_dielectric_constant": 22.115, "refractive_index": 2.096, "tauc_gap_ev": 5.366, "bulk_modulus_gpa": 137.128, "shear_modulus_gpa": 60.548, "electronic_dielectric_constant": 4.267, "hse06_gap_between_levels_at_gamma_ev": 5.214, "failures": [], "structure_from_the_learned_potential": {"cubic_cell_side_angstrom": 10.683, "positions_angstrom": {"Hf": [[0.205, 9.817, 1.915], [6.914, 7.406, 0.878], [1.827, 7.737, 4.172], [3.455, 4.719, 1.851], [1.003, 5.868, 7.495], [2.181, 8.801, 7.699], [2.455, 1.74, 3.239], [9.791, 5.532, 1.503], [5.969, 3.01, 7.549], [8.189, 8.382, 3.698], [1.951, 7.118, 0.443], [7.506, 6.059, 8.486], [4.398, 0.361, 7.939], [4.761, 1.766, 0.445], [7.241, 10.536, 9.792], [9.375, 9.164, 6.913], [0.94, 2.899, 0.68], [9.298, 5.653, 5.17], [9.874, 7.786, 9.706], [7.547, 0.948, 5.463], [10.608, 0.637, 9.319], [1.157, 4.138, 4.438], [0.927, 0.375, 5.692], [4.182, 5.511, 6.468], [5.967, 8.512, 6.662], [2.014, 2.623, 7.586], [9.491, 3.338, 7.59], [6.786, 3.847, 3.174], [4.929, 7.348, 3.295], [7.973, 2.988, 10.649]], "O": [[0.79, 2.889, 2.803], [2.983, 2.672, 1.28], [6.55, 8.569, 2.519], [4.969, 3.904, 0.239], [4.777, 4.713, 8.402], [8.787, 10.46, 8.479], [2.039, 8.978, 1.455], [6.058, 6.198, 10.051], [7.868, 4.325, 1.618], [3.825, 9.019, 3.716], [1.382, 4.978, 1.185], [9.86, 3.824, 0.371], [5.862, 1.112, 6.689], [1.634, 2.255, 5.244], [6.052, 2.31, 1.896], [9.148, 5.447, 7.308], [3.835, 0.388, 9.909], [7.886, 2.536, 6.641], [0.454, 10.039, 7.75], [7.886, 8.805, 10.655], [7.629, 4.982, 4.533], [9.293, 2.21, 9.278], [0.649, 4.086, 8.296], [5.959, 6.631, 7.266], [2.427, 4.42, 6.504], [8.579, 6.279, 10.325], [7.505, 9.642, 6.029], [10.616, 7.339, 0.977], [1.105, 0.221, 3.518], [0.802, 6.489, 9.527], [9.599, 0.107, 5.567], [6.264, 1.831, 9.554], [5.416, 4.033, 5.951], [4.023, 2.381, 7.992], [0.112, 7.745, 7.642], [8.201, 1.12, 0.59], [4.1, 9.196, 6.909], [1.617, 9.074, 5.652], [6.026, 0.033, 3.982], [8.275, 7.884, 8.165], [8.858, 10.02, 2.742], [10.523, 9.545, 10.414], [2.71, 8.54, 9.677], [5.312, 5.339, 2.664], [5.856, 10.595, 0.716], [7.687, 2.056, 3.81], [4.82, 7.795, 1.116], [2.753, 6.829, 7.494], [2.812, 6.621, 2.533], [0.364, 0.981, 0.87], [0.14, 8.321, 3.393], [7.512, 4.012, 8.784], [3.615, 0.832, 4.66], [8.343, 6.875, 2.349], [10.277, 3.914, 5.71], [2.492, 0.468, 7.252], [0.947, 6.217, 5.289], [0.144, 1.749, 7.273], [1.502, 2.045, 9.531], [3.439, 5.783, 10.557], [3.797, 6.68, 4.925], [9.073, 7.65, 5.409], [5.974, 9.704, 8.492], [3.062, 3.842, 3.622], [3.89, 0.45, 2.2], [10.283, 5.192, 3.404], [6.307, 7.752, 4.777]], "Sc": [[3.85, 9.498, 0.563], [7.176, 0.525, 2.26]], "Si": [[4.434, 10.535, 3.703], [4.786, 5.177, 9.929]]}}, "structure_relaxed_by_dft": {"cubic_cell_side_angstrom": 10.64, "positions_angstrom": {"Hf": [[0.198, 9.767, 1.918], [6.901, 7.311, 0.893], [1.822, 7.697, 4.17], [3.404, 4.7, 1.821], [0.988, 5.844, 7.498], [2.174, 8.767, 7.669], [2.463, 1.735, 3.245], [9.755, 5.529, 1.501], [5.957, 2.988, 7.502], [8.089, 8.375, 3.729], [1.941, 7.127, 0.447], [7.475, 6.023, 8.453], [4.393, 0.345, 7.89], [4.739, 1.762, 0.429], [7.223, 10.473, 9.767], [9.349, 9.126, 6.868], [0.921, 2.882, 0.683], [9.28, 5.636, 5.151], [9.803, 7.788, 9.668], [7.538, 0.943, 5.432], [10.556, 0.643, 9.295], [1.157, 4.114, 4.443], [0.931, 0.376, 5.673], [4.157, 5.474, 6.426], [5.968, 8.453, 6.673], [2.011, 2.605, 7.558], [9.455, 3.322, 7.586], [6.746, 3.878, 3.153], [4.876, 7.315, 3.26], [7.887, 2.96, 0.016]], "O": [[0.799, 2.87, 2.809], [2.97, 2.656, 1.287], [6.488, 8.489, 2.492], [4.892, 3.893, 0.223], [4.724, 4.668, 8.348], [8.757, 10.395, 8.442], [2.05, 8.984, 1.454], [6.016, 6.165, 9.997], [7.81, 4.426, 1.597], [3.793, 8.995, 3.691], [1.356, 4.959, 1.185], [9.782, 3.77, 0.435], [5.859, 1.088, 6.651], [1.652, 2.239, 5.239], [6.25, 2.364, 1.668], [9.128, 5.429, 7.293], [3.831, 0.402, 9.864], [7.861, 2.534, 6.613], [0.452, 10.004, 7.719], [7.857, 8.73, 10.61], [7.592, 5.007, 4.49], [9.24, 2.202, 9.259], [0.654, 4.056, 8.307], [5.921, 6.557, 7.222], [2.401, 4.395, 6.476], [8.544, 6.248, 10.281], [7.482, 9.587, 5.972], [10.569, 7.355, 0.978], [1.115, 0.218, 3.516], [0.779, 6.468, 9.509], [9.558, 0.12, 5.537], [6.244, 1.806, 9.493], [5.391, 3.994, 5.888], [4.013, 2.355, 7.94], [0.091, 7.713, 7.631], [8.237, 1.046, 0.548], [4.092, 9.134, 6.865], [1.59, 9.031, 5.643], [6.047, 0.004, 3.955], [8.185, 7.858, 8.091], [8.806, 9.986, 2.745], [10.483, 9.517, 10.384], [2.705, 8.521, 9.641], [5.268, 5.323, 2.634], [5.846, 10.545, 0.724], [7.601, 2.082, 3.79], [4.773, 7.743, 1.093], [2.747, 6.792, 7.473], [2.782, 6.612, 2.508], [0.363, 0.977, 0.889], [0.149, 8.284, 3.383], [7.473, 3.988, 8.771], [3.637, 0.831, 4.673], [8.341, 6.883, 2.365], [10.238, 3.885, 5.701], [2.483, 0.449, 7.222], [0.917, 6.191, 5.295], [0.14, 1.74, 7.256], [1.509, 2.018, 9.498], [3.385, 5.772, 10.483], [3.742, 6.648, 4.894], [9.04, 7.615, 5.384], [5.94, 9.652, 8.461], [3.071, 3.831, 3.612], [3.941, 0.501, 2.208], [10.257, 5.164, 3.395], [6.248, 7.716, 4.765]], "Sc": [[3.857, 9.46, 0.555], [7.2, 0.554, 2.228]], "Si": [[4.448, 10.49, 3.703], [4.732, 5.165, 9.866]]}}, "run_times": ["melt and quench on the learned potential PET-MAD-S 1.6 (with VASP's single points, to correct its pressure), 6 runs (98 to 101 atoms): 7,156 to 13,782 s each on 4 vCPUs (AMD EPYC).", "r²SCAN+rVV10 relaxation in VASP, 6 runs (98 to 101 atoms): 455 to 1,353 s each on 16 vCPUs (AMD EPYC).", "r²SCAN response to a field in VASP, 4 runs (98 to 101 atoms): 1,001 to 2,722 s each on 16 vCPUs (AMD EPYC, Intel Xeon).", "r²SCAN+rVV10 force constants in VASP, 4 runs (98 to 101 atoms): 554 to 1,169 s each on 16 vCPUs (AMD EPYC, Intel Xeon).", "r²SCAN+rVV10 elastic constants in VASP, 6 runs (98 to 101 atoms): 1,002 to 1,592 s each on 16 vCPUs (AMD EPYC, Intel Xeon).", "HSE06 levels in VASP, 4 runs (98 to 101 atoms): 250 to 500 s each on 16 vCPUs (AMD EPYC).", "r²SCAN optical spectrum in VASP, 4 runs (98 to 101 atoms): 351 to 869 s each on 16 vCPUs (AMD EPYC)."]}